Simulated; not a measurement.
{"formula": "C4H10I3NZr", "space_group": "P-1", "property": "relaxed structure and formation energy", "method": {"name": "r²SCAN+rVV10", "program": "dft", "known_error": "On molecular and organic crystals with hydrogen in our tests, none with a Hubbard U, it put 14 formation energies 0.1 eV per atom below their measured enthalpies, and made volumes 5% too small, on average. Its competing phases and elements may have used any of our builds. Put on one zero, their energies agreed within 0.13 meV per atom in nine of ten, but about one magnetic run in fifty ended in another state."}, "notes": ["The values with spin–orbit coupling rest on a further run, with no atom moved. All the others leave it out.", "The hull is built from a list of measured and predicted phases of these elements, in the same method. Most of those were relaxed by a learned potential and then loosely by DFT, which in a few left the potential's cell as it was.", "In our tests the cohesive energies of 22 transition metals missed by 0.4 eV per atom on average, and a compound carries its elements' errors in proportion.", "The formation energy leaves out zero-point energy, which matters with so much hydrogen.", "An organic compound can lie far above the hull and still keep, since its bonds change only over high barriers.", "The groups are judged by their atoms' distances, and leave out bonds to metals.", "A label such as H1 counts that element's sites, in the structure's order.", "Our list of phases has no other structure of this formula, so none was compared.", "The gap in r²SCAN+rVV10 is typically 20 to 30% too narrow, by our tests."], "values": {"formation_energy_eV_per_atom": -0.392, "energy_above_hull_meV_per_atom": 94, "cohesive_energy_eV_per_atom": 4.04, "band_gap_eV": 2.21, "gap_is_direct": true, "least_direct_gap_eV": 2.21, "density_g_per_cm3": 3.26, "volume_Å3_per_atom": 14.6, "magnetic_order": "none", "formation_energy_with_spin_orbit_eV_per_atom": -0.388, "band_gap_with_spin_orbit_eV": 2.15, "least_direct_gap_with_spin_orbit_eV": 2.15, "covalent_groups_of_non_metals_per_formula_unit": {"C4H10N": 1}, "dimensions_of_bonding": 1, "is_polar": false, "nearest_neighbours_Å": {"H–C": 1.09, "N–C": 1.46, "N–Zr": 1.97, "Zr–I": 2.8}, "neighbours": {"N": "2 C at 1.46 Å (116° apart) and 1 Zr at 1.97 Å", "H1, H2, H3, H4, H5, H6, H7, H8, H9 and H10": "1 C at 1.09 to 1.10 Å", "Zr": "1 N at 1.97 Å and 5 I at 2.80 to 3.23 Å [ZrNI₅ octahedron, uneven bonds, angles 79 to 108°]", "C1 and C4": "3 H at 1.09 Å and 1 C at 1.52 Å", "C2 and C3": "2 H at 1.09 to 1.10 Å (104 to 107° apart), 1 N at 1.46 Å and 1 C at 1.52 Å (N–C–C 114°)", "I1": "2 Zr at 2.95 and 3.00 Å (98° apart)", "I2": "1 Zr at 2.80 Å", "I3": "2 Zr at 2.86 and 3.23 Å (98° apart)"}, "shortest_distances_of_other_pairs_Å": {"Zr–C": 2.79}, "lowest_mixture_of_other_formulas": [{"formula": "CH4", "space_group": "I-43m", "share_of_atoms": 0.526, "formation_energy_eV_per_atom": -0.258, "structure_is_from": "the Materials Project"}, {"formula": "NH4I", "space_group": "P4/nmm", "share_of_atoms": 0.158, "formation_energy_eV_per_atom": -0.499, "structure_is_from": "the Materials Project"}, {"formula": "ZrI4", "space_group": "P2/c", "share_of_atoms": 0.132, "formation_energy_eV_per_atom": -1.061, "structure_is_from": "the Materials Project"}, {"formula": "C", "share_of_atoms": 0.105}, {"formula": "ZrNI", "space_group": "Pmmn", "share_of_atoms": 0.079, "formation_energy_eV_per_atom": -1.667, "structure_is_from": "the Materials Project"}], "energy_above_that_mixture_meV_per_atom": 94}, "measured": ["Measured at 223 K: a = 7.122 Å, b = 7.619 Å, c = 11.717 Å, α = 90.32°, β = 106.82° and γ = 108.21° (Inorganic Chemistry, 2002; COD 4318296). The relaxed volume is 3.5% smaller. In the measured cell, the relaxed fractional coordinates put every atom but H within 0.26 Å of its measured place, and every H within 0.46 Å. A measured place of H is often rough, above all where it was found with X-rays, which hardly see H and put it too near the atom that it is bonded to.", "Measured: volume 15.13 Å³/atom (223 K, diffraction)."], "structure": {"cell": {"a": 7.07, "b": 7.464, "c": 11.616, "alpha": 88.6, "beta": 107.6, "gamma": 107.78}, "sites": [["N", "2i", 0.0712, 0.1563, 0.269], ["H", "2i", 0.0004, 0.3847, 0.1787], ["H", "2i", 0.0941, 0.6207, 0.6301], ["H", "2i", 0.0879, 0.597, 0.3583], ["H", "2i", 0.1739, 0.9455, 0.3601], ["H", "2i", 0.141, 0.1086, 0.4527], ["H", "2i", 0.1723, 0.4321, 0.4561], ["H", "2i", 0.2628, 0.4308, 0.2589], ["H", "2i", 0.4953, 0.1834, 0.3392], ["H", "2i", 0.463, 0.3548, 0.428], ["H", "2i", 0.5139, 0.1532, 0.4938], ["Zr", "2i", 0.1718, 0.9693, 0.8714], ["C", "2i", 0.0659, 0.4469, 0.3687], ["C", "2i", 0.1059, 0.3597, 0.2649], ["C", "2i", 0.1993, 0.0957, 0.3768], ["C", "2i", 0.4314, 0.2037, 0.4107], ["I", "2i", 0.04, 0.7723, 0.0757], ["I", "2i", 0.3472, 0.2307, 0.7259], ["I", "2i", 0.4581, 0.7567, 0.9107]], "relaxed_in": "r²SCAN+rVV10", "before_relaxation": {"source": "a measured one from the Crystallography Open Database", "space_group": "P-1", "cell": {"a": 7.122, "b": 7.619, "c": 11.717, "alpha": 90.32, "beta": 106.82, "gamma": 108.21}, "sites": [["N", "2i", 0.0541, 0.1759, 0.2623], ["H", "2i", 0.0338, 0.4011, 0.1859], ["H", "2i", 0.0676, 0.5701, 0.642], ["H", "2i", 0.1195, 0.6072, 0.3545], ["H", "2i", 0.1295, 0.9769, 0.3615], ["H", "2i", 0.1365, 0.1495, 0.4403], ["H", "2i", 0.1608, 0.454, 0.4399], ["H", "2i", 0.2597, 0.421, 0.2688], ["H", "2i", 0.4414, 0.1521, 0.3305], ["H", "2i", 0.4487, 0.3239, 0.4104], ["H", "2i", 0.4702, 0.1416, 0.4692], ["Zr", "2i", 0.1792, 0.9736, 0.8741], ["C", "2i", 0.0782, 0.4752, 0.3629], ["C", "2i", 0.1122, 0.3725, 0.2629], ["C", "2i", 0.1726, 0.1129, 0.3712], ["C", "2i", 0.4036, 0.1894, 0.3977], ["I", "2i", 0.037, 0.7811, 0.0715], ["I", "2i", 0.3554, 0.2265, 0.7342], ["I", "2i", 0.4511, 0.7588, 0.9091]]}}, "notes_on_the_results": {"notes": ["DFT reaches this structure both by itself and after a learned potential has taken the relaxation's first steps. No distortion of lower symmetry was looked for, except any that an order of spins or orbitals brings, so the crystal may be unstable against one.", "Through its 1 N and 5 I, Zr shares edges with 2 Zr. That count leaves out C.", "The strongest bonds, judged by their lengths, form chains, and the shortest contact between those is H–H at 2.24 Å. Between atoms other than H it is C–C at 3.62 Å.", "The formation energy is relative to N₂ molecules, H₂ molecules, ω-Zr (lower in r²SCAN+rVV10 than its usual form), graphite and solid I₂.", "No moments survive from a start with parallel spins.", "The band gap is direct, at the zone-boundary point k = (0.5, 0, −0.5). Here k is in the reciprocal axes of the conventional cell."]}, "run_times": {"relaxation_and_ground_state": ["The learned potential PET-MAD, first guess at the structure, which DFT may not use (38 atoms): 18 s on 4 vCPUs (Intel Xeon).", "r²SCAN+rVV10 single point, 3 runs (38 atoms): from 6 s (12 k-points) to 15 s (18 k-points, spin-polarised) on 16 vCPUs (AMD EPYC), summing to 33 s.", "r²SCAN+rVV10 relaxation, 5 runs (38 atoms): from 10 s (18 k-points, 2 steps) to 48 s (18 k-points, 16 steps) on 16 vCPUs (AMD EPYC), summing to 2.0 min.", "r²SCAN+rVV10 single point with band energies, 2 runs (38 atoms, 18 k-points): 13 s (bands at 25 k-points) and 21 s (bands at 104 k-points) on 16 vCPUs (AMD EPYC).", "r²SCAN+rVV10+SOC single point with band energies (38 atoms, 12 k-points, bands at 14 k-points): 24 s on 16 vCPUs (AMD EPYC).", "Together these used 58 vCPU-minutes."]}}